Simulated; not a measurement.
{"formula": "CsTlZnBr4", "space_group": "P2_1/m", "property": "band gap", "method": {"name": "HSE06, without phonons or spin–orbit coupling, but for the values that name the coupling", "program": "dft", "known_error": "In our tests on ten halides of Tl or Pb, HSE06 without spin–orbit coupling missed the measured gap by 0.3 eV on average, either way."}, "notes": ["HSE06's band edges were sought on its k-mesh, at points where the ground state's bands lie at or near their edges, and where its own levels pointed to a narrower gap. So a place that symmetry doesn't fix is usually taken from those bands, and is only rough.", "The change that spin–orbit coupling makes to the gap is from HSE06 made self-consistent with it.", "In our tests on five halides of Tl or Pb, HSE06's gap with the coupling was 0.4 to 1.0 eV narrower than the measured one.", "Coordinates of k are in the reciprocal axes of the conventional cell."], "values": {"band_gap_eV": 4.45, "gap_type": "indirect", "valence_top_at": "zone-boundary point k = (0.5, 0, 0)", "conduction_bottom_at": "near k = (0.49, 0.32, 0.02)", "least_direct_gap_eV": 4.52, "least_direct_gap_at": "near k = (0.5, 0.28, −0.01)", "band_gap_with_spin_orbit_eV": 4.09, "least_direct_gap_with_spin_orbit_eV": 4.16}, "structure": {"cell": {"a": 6.661, "b": 7.456, "c": 10.356, "beta": 112.98}, "sites": [["Cs", "2e", 0.1719, 0.25, 0.4051], ["Tl", "2e", 0.3107, 0.25, 0.9712], ["Zn", "2e", 0.6691, 0.25, 0.7874], ["Br", "2e", 0.8702, 0.25, 0.0387], ["Br", "2e", 0.8922, 0.25, 0.6548], ["Br", "4f", 0.442, 0.5119, 0.7308]], "relaxed_in": "r²SCAN+rVV10", "starting_structure": "a calculated one from the Alexandria database"}, "ground_state": {"method": "r²SCAN+rVV10", "program": "dft", "energy_above_hull_meV_per_atom": 0, "band_gap_eV": 3.94, "band_gap_with_spin_orbit_eV": 3.56, "magnetic_order": "none"}, "notes_on_the_results": {"notes": ["At their nearest, the two edges' k-points lie 0.27 Å⁻¹ apart."]}, "run_times": {"this_property": ["HSE06 single point with band energies, 2 runs (14 atoms, 12 k-points): 14 s (bands at 3 k-points) and 38 s (bands at 8 k-points) on 16 vCPUs.", "HSE06+SOC single point with band energies (14 atoms, 12 k-points, bands at 3 k-points): 90 s on 32 vCPUs (Intel Xeon).", "Together these used 62 vCPU-minutes."]}}